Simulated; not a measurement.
{"formula": "Sc2ZrS", "space_group": "R3m", "property": "relaxed structure and formation energy", "method": {"name": "r²SCAN", "program": "dft", "known_error": "On compounds other than oxides and halides in our tests, it missed measured formation enthalpies by 0.06 eV per atom and volumes by 1.6% on average. Its competing phases and elements may have used any of our builds. Put on one zero, their energies agreed within 0.13 meV per atom in nine of ten, but about one magnetic run in fifty ended in another state."}, "notes": ["A learned potential took the relaxation's first steps, and DFT finished it. No distortion of lower symmetry was looked for, except any that an order of spins or orbitals brings, so the crystal may be unstable against one.", "The hull is built from a list of measured and predicted phases of these elements, in the same method. Most of those were relaxed by a learned potential and then loosely by DFT, which in a few left the potential's cell as it was.", "In our tests the cohesive energies of 22 transition metals missed by 0.4 eV per atom on average, and a compound carries its elements' errors in proportion.", "The states at the Fermi level are averaged over about 0.1 eV.", "A label such as Sc1 counts that element's sites, in the structure's order.", "The formation energy is relative to hcp Sc (ferromagnetic in r²SCAN, unlike the real metal; the moments lower that metal by about 40 meV per Sc atom), ω-Zr (lower in r²SCAN than its usual form) and orthorhombic S₈.", "Our list of phases has no other structure of this formula, so none was compared."], "values": {"formation_energy_eV_per_atom": -0.986, "energy_above_hull_meV_per_atom": 82, "cohesive_energy_eV_per_atom": 5.16, "band_gap_eV": 0.0, "states_at_fermi_level_per_eV_per_atom": 0.79, "unenhanced_sommerfeld_coefficient_mJ_per_K2_per_mol_of_atoms": 1.86, "density_g_per_cm3": 4.16, "volume_Å3_per_atom": 21.29, "magnetic_order": "none", "dimensions_of_bonding": 3, "is_polar": true, "nearest_neighbours_Å": {"Sc–S": 2.56, "Sc–Zr": 3.21}, "neighbours": {"Sc1": "3 S at 2.57 Å, 3 Zr at 3.21 Å and 6 Sc at 3.43 Å", "Sc2": "3 S at 2.56 Å, 3 Zr at 3.24 Å and 6 Sc at 3.43 Å", "Zr": "6 Sc (3 at 3.21 and 3 at 3.24 Å) and 6 Zr at 3.43 Å [anticuboctahedron]", "S": "6 Sc (3 at 2.56 and 3 at 2.57 Å) [SSc₆ octahedron, angles 84 to 96°]"}, "lowest_mixture_of_other_formulas": [{"formula": "ScS", "space_group": "P6_3/mmc", "share_of_atoms": 0.5, "formation_energy_eV_per_atom": -2.123, "structure_is_by_analogy": true}, {"formula": "ScZr8", "space_group": "P6/mmm", "share_of_atoms": 0.281, "formation_energy_eV_per_atom": -0.02, "structure_is_by_analogy": true}, {"formula": "Sc", "share_of_atoms": 0.219}], "energy_above_that_mixture_meV_per_atom": 82}, "structure": {"cell": {"a": 3.43, "c": 25.079}, "sites": [["Sc", "3a", 0, 0, 0], ["Sc", "3a", 0, 0, 0.2031], ["Zr", "3a", 0, 0, 0.4341], ["S", "3a", 0, 0, 0.6013]], "relaxed_in": "r²SCAN", "before_relaxation": {"source": "a calculated one from the Alexandria database", "space_group": "R3m", "cell": {"a": 3.425, "c": 25.094}, "sites": [["Sc", "3a", 0, 0, 0], ["Sc", "3a", 0, 0, 0.203], ["Zr", "3a", 0, 0, 0.4343], ["S", "3a", 0, 0, 0.6014]]}}, "notes_on_the_results": {"notes": ["Through its 3 S, each Sc shares edges with 3 Sc, and corners with 9 Sc (Sc–S–Sc 84 to 180°). That count leaves out Zr.", "No lower state came from starting with parallel or opposed spins. The first, coarse run had moments, which died in the relaxation."]}, "run_times": {"relaxation_and_ground_state": ["The learned potential PET-MAD, first guess at the structure, which DFT may not use (4 atoms): 13 s on 4 vCPUs (AMD EPYC).", "r²SCAN single point, 13 runs: from 11 s (4 atoms, 432 k-points, light settings) to 70 s (8 atoms, 200 k-points, spin-polarised, light settings) on 4 vCPUs (Intel Xeon), summing to 5.7 min.", "r²SCAN single point (8 atoms, 216 k-points, spin-polarised, light settings): 15 s on 16 vCPUs (Intel Xeon).", "r²SCAN relaxation, 3 runs (4 atoms): from 15 s (2,646 k-points, 4 steps) to 35 s (578 k-points, spin-polarised, 6 steps) on 16 vCPUs (Intel Xeon), summing to 82 s.", "r²SCAN single point with band energies (4 atoms, 675 k-points, bands at 267 k-points): 17 s on 4 vCPUs (Intel Xeon).", "Together these used 51 vCPU-minutes."]}}